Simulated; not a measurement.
{"formula": "Zr6C2N", "space_group": "P4_2/mnm", "property": "orbital make-up of the electronic states", "method": {"name": "r²SCAN, with Löwdin's projections of the states", "program": "our DFT code", "known_error": "In our tests on 61 crystals, our DFT code and VASP agreed within 0.05 eV on a centre and 1 point on a share nine times in ten, but another choice of orbitals often changes a share by 10 to 60% of itself, and typically moves a centre by 0.1 eV, or by 0.3 for an early metal's d and 0.7 for a metal's p."}, "notes": ["Our DFT code projects the states on free atoms' orbitals, made orthogonal by Löwdin's method, and our own script averages over energy, so counts and shares are approximate.", "A shell's centre is the mean energy of the middle 80% of its filled states, over all its element's atoms, and its marks are the means around their 10% and 90% points. Its count includes its share of the bonds, so a formally empty shell has one too.", "What a shell has below the lowest energy that is counted, as in the 2s bands of N, O and F, is left out, so its count can be short.", "Energies are from the Fermi level, and states are counted down to −12 eV. A shell may have gaps between its marks, so its centre is a mean and needn't be a level. Weight in a distant band can pull a mark far out, and the centre too.", "Densities of states are of both spins, and are converged to about 5%, except beside narrow peaks and in dips. Those at the Fermi level are averaged over about 0.1 eV, so beside a steep edge they take in its tail.", "The rest of the states lies in shells that aren't named, such as most elements' outer s, or in no orbital, as between the atoms. Most metals' empty p shells aren't projected on, so their neighbours' counts and shares take in part of that weight."], "structure": {"cell": {"a": 5.473, "c": 10.111}, "sites": [["Zr", "4f", 0.2971, 0.2971, 0], ["Zr", "8j", 0.2981, 0.2981, 0.3357], ["C", "4e", 0, 0, 0.3325], ["N", "2a", 0, 0, 0]], "relaxed_in": "r²SCAN", "starting_structure": "a calculated one from the Alexandria database"}, "values": {"filled_shells": {"Zr 4d": {"electrons_per_atom": 2.9, "centre_eV": -1.92, "lower_mark_eV": -5.7, "upper_mark_eV": -0.3}, "C 2p": {"electrons_per_atom": 3.3, "centre_eV": -3.0, "lower_mark_eV": -4.3, "upper_mark_eV": -1.8}, "N 2p": {"electrons_per_atom": 4.1, "centre_eV": -4.6, "lower_mark_eV": -5.2, "upper_mark_eV": -2.8}}, "states_at_the_fermi_level_per_eV_per_atom": 0.65, "mean_states_per_eV_per_atom_in_ranges_from_the_fermi_level": {"−1.5 to 0 eV": 0.83, "−0.3 to 0 eV": 0.66, "0 to 0.3 eV": 0.52, "0 to 1.5 eV": 0.44}, "shares_at_the_fermi_level_percent": {"Zr 4d": 83, "C 2p": 4, "N 2p": 1, "the rest": 12}, "states_at_the_fermi_level_per_eV_per_atom_of_its_element": {"Zr 4d": 0.81, "C 2p": 0.13, "N 2p": 0.076}}, "ground_state": {"method": "r²SCAN", "program": "our DFT code", "energy_above_hull_meV_per_atom": 52, "magnetic_order": "none"}, "notes_on_the_results": {"notes": ["Within 1.5 eV of the Fermi level the density of states, per eV and atom and averaged over about 0.1 eV, is highest (1.13) at −0.70 eV. It stays above half of that from −1.48 to +0.13 eV. Within 1.5 eV of the Fermi level it is lowest (0.33) at +0.35 eV."]}, "run_times": {"this_property": ["Our DFT code, r²SCAN single point with density of states (18 atoms, 196 k-points, 1,008-point k-mesh for the density of states): 27 s on 16 vCPUs (AMD EPYC)."]}}